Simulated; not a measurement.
{"formula": "BaAu3Ge", "space_group": "P4/nmm", "property": "surface energy and work function", "of": {"face": "(0 0 1)", "termination": "half a plane of Ba, with Au at 0.97 Å beneath it as cut"}, "method": {"name": "r²SCAN on a slab", "program": "dft", "known_error": "In our r²SCAN tests, work functions were 0.2 eV too low on average and up to 0.7 (37 faces of 16 crystals), and five elements' mean surface energies within 21% of measurement; compounds' are untested."}, "notes": ["The surface stress is rough: in our test on one face of a metal, it went from 0.8 to 1.9 N/m with the mesh and the thickness.", "The cut leaves half of one plane on each side, and a face that ends in a whole plane can have very different values.", "The cut breaks 28.1 Ba–Au (3.41 to 3.59 Å), 9.4 Ba–Ge (3.63 Å) and 4.7 Au–Ge (2.54 Å) bonds per nm², for the two new faces together.", "The slab is bare and stoichiometric. A learned potential (PET-OMat) chose its cut and starting positions, from which r²SCAN relaxed it. A reconstruction may have been missed, and no other thickness was tried.", "The values leave out spin–orbit coupling."], "structure": {"origin_choice": 2, "cell": {"a": 6.538, "c": 5.498}, "sites": [["Ba", "2a", 0.75, 0.25, 0], ["Au", "2c", 0.25, 0.25, 0.1764], ["Au", "4e", 0, 0, 0.5], ["Ge", "2c", 0.25, 0.25, 0.7145]], "relaxed_in": "r²SCAN", "starting_structure": "a calculated one from the Materials Cloud three-dimensional crystals database, as copied in the data set Massive Atomic Diversity", "slab": {"atoms": 30, "thickness_A": 16.5, "surface_cell": {"a": 6.54, "b": 6.54, "gamma": 90.0}}}, "values": {"surface_energy_J_per_m2": 0.79, "work_function_eV": 2.52, "tensile_surface_stress_averaged_over_directions_N_per_m": 0.1, "outer_atoms_move_out_from_slab_middle_A": {"Ba": -0.49}}, "ground_state": {"method": "r²SCAN", "program": "dft", "energy_above_hull_meV_per_atom": 0, "magnetic_order": "none"}, "notes_on_the_results": {"notes": ["Another cut of this face gives 0.72 J/m², as the mean of its two sides."]}, "run_times": {"this_property": ["The learned potential PET-OMat, first guess at the structure, which DFT may not use (10 atoms): 8 s on 4 vCPUs (AMD EPYC).", "The learned potential PET-OMat, screening and relaxations of candidate slabs, 3 runs (at most 112 atoms): from 66 s (1 face) to 4.8 min (12 faces) on 16 vCPUs (AMD EPYC), summing to 7.1 min.", "r²SCAN relaxation in a fixed cell, 6 runs (cell with vacuum): from 45 s (30 atoms, 36 k-points, 5 steps) to 1.9 min (40 atoms, 24 k-points, 5 steps) on 16 vCPUs (Intel Xeon), summing to 6.9 min.", "r²SCAN single point, 10 runs: from 12 s (10 atoms, 972 k-points) to 2.1 min (40 atoms, 45 k-points, cell with vacuum) on 16 vCPUs (Intel Xeon), summing to 11 min.", "Together these used 6.6 vCPU-hours.", "These runs were for 6 cuts of its faces together."]}}